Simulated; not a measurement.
{"formula": "Pb2Mn(BO3)2", "space_group": "C2/m", "property": "refractive index and optical absorption", "method": {"name": "r²SCAN+U by independent particles, moved to HSE06's gap, without excitons, local fields, phonons or spin–orbit coupling", "program": "dft", "known_error": "We have no test on magnets, and in our tests on 54 other crystals with direct gaps over 1.2 eV, it missed the refractive index measured below the gap by 3% on average."}, "notes": ["In a magnet one shift for all transitions is crude, and those within an ion's own shell, which colour many such crystals, are missing. If p, d or f levels of Pb form a band edge, spin–orbit coupling mixes them, which can brighten a weak or forbidden transition, though not one that parity forbids, and can shrink the spread between polarisations.", "The onsets share the error of HSE06's gap. In our tests on 44 magnetic insulators of 3d metals, HSE06 missed the measured gap, mostly an edge of absorption, by 0.7 eV on average, and was usually too wide.", "The remaining notes are on the crystal's structure and ground state.", "In our tests on oxides of divalent Mn or Ni, the gap in r²SCAN with a U was mostly too narrow, by up to 1.8 eV.", "With spin–orbit coupling a gap in r²SCAN+U is usually too narrow, so it needn't be nearer the real one than the gap without.", "r²SCAN+U can choose the wrong magnetic order, or give one to a crystal that really has none."], "caution": "Some of these results are doubtful; see the notes after them.", "structure": {"cell": {"a": 9.237, "b": 5.272, "c": 6.306, "beta": 118.15}, "sites": [["Pb", "4i", 0.2083, 0, 0.6879], ["Mn", "2a", 0, 0, 0], ["B", "4i", 0.444, 0, 0.2333], ["O", "4i", 0.2778, 0, 0.1529], ["O", "8j", 0.0303, 0.2749, 0.2697]], "relaxed_in": "r²SCAN+U (U = 1.7 eV on Mn)", "starting_structure": "a calculated one from the Alexandria database"}, "values": {"refractive_index_at_long_wavelengths": 2.13, "electronic_permittivity": 4.54, "refractive_index_at_589_nm": 2.2, "refractive_index_at_589_nm_by_polarisation": {"at 15° from c": 2.1, "along b": 2.21, "at 13° from a": 2.28}, "birefringence_at_long_wavelengths": 0.151, "birefringence_at_589_nm": 0.174, "abbe_number": 23, "onset_of_direct_absorption_at_1_per_μm_eV": 3.77, "onset_above_band_gap_eV": 0.74, "onset_of_direct_absorption_at_10_per_μm_eV": 4.47, "direct_absorption_at_589_nm_per_μm": 0, "efficiency_of_an_ideal_solar_cell_0.5_μm_thick_by_direct_absorption_percent": 0.4}, "ground_state": {"method": "r²SCAN+U", "program": "dft", "energy_above_hull_meV_per_atom": 24, "magnetic_order": "antiferromagnetic"}, "notes_on_the_results": {"notes": ["Every transition is moved up by 0.77 eV, which makes the least direct gap 3.05 eV, as in HSE06. The band gap in HSE06 is 3.02 eV, and without phonons nothing is absorbed between the two.", "The transition across r²SCAN+U's least direct gap is forbidden or nearly so: its Kane energy 2|p|²/m is under 0.01 eV. The first transition at that point whose mean Kane energy is 1 eV or more lies 1.10 eV higher.", "Direct absorption that is under 1 per μm, but can still matter in a thick piece, begins at the least direct gap of 3.05 eV.", "Some polarisation reaches 1 per μm at 3.71 eV, and at 3.99 eV all of them do, a spread of 0.28 eV. The first polarisation lies nearly perpendicular to the bc plane and the last at 7° from b, 90° apart.", "Up to 10 eV, the mean ε₂, smoothed by 0.1 eV, has a peak of 6.4 at 7.0 eV.", "Sunlight (AM1.5G) offers 1.7 mA/cm² above the band gap of 3.02 eV, of which a film 500 nm thick on a mirror, with no reflection at its front, absorbs 0.2. With only the radiative loss of a perfect absorber with that gap, a film's efficiency would be 0.4%.", "Spin–orbit coupling, which is left out, narrows the band gap by an estimated 0.31 eV, and may move the onsets by as much. The Abbe number would be lower, with the edge so near to blue light. A solar cell's efficiency could be far from this one."]}, "run_times": {"this_property": ["HSE06 single point with band energies (22 atoms, 36 k-points, bands at 7 k-points, spin-polarised): 78 s on 16 vCPUs (Intel Xeon).", "r²SCAN+U single point with independent-particle optics (22 atoms, 144 k-points, 156 bands, k·p interpolation between the k-points, spin-polarised): 1.9 min on 16 vCPUs (Intel Xeon).", "r²SCAN+U single point with independent-particle optics (22 atoms, 144 k-points, 1 k-point for the optics, 41 empty bands, spin-polarised): 39 s on 16 vCPUs (Intel Xeon).", "Together these used 62 vCPU-minutes."]}}